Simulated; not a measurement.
{"material": "amorphous SiO₂/largely crystalline HfO₂ with an oxide layer of 75% Nb and 25% Sc", "family": "dipole layers between amorphous silica and largely crystalline hafnia", "design": {"dopant": "Sc", "codopant": "Nb", "share": 75}, "added_cations_1e14_per_cm2": {"Nb": 5.44, "Sc": 1.81}, "method": "Learned potentials made this structure. NEP89 quenched the two films, and PET-MAD relaxed them, and then, with every mass set to 25 u, melted the middle of the stack at 5000 K, held it at 3200 K for 4.5 ps, cooled it to 1400 K in 9 ps and then to 100 K, and relaxed it. r²SCAN at 500 eV (PAW, Γ point, dipole correction) then relaxed it for up to 12 steps, towards 0.12 eV/Å. Atoms tagged 0 stayed where the potentials put them, and those tagged 2 moved as one body. The undoped stacks' and crystalline oxides' values were calculated beforehand in the DFT code, with the same PAW files. A threshold shift is the vacuum step of a blank, which is the same stack with a layer of HfO₂, less this stack's.", "check_against_measurements": "This method missed its check: for six elements, differences between mean shifts were 0.32 V off, where 0.25 was allowed and predicting no change gives 0.44. That supports a large change's direction, and not its size. The other quantities are unchecked. No measured shift was compared for Nb. Measured with Sc alone, in other stacks: −0.05 V for a whole film of its oxide, with fixed charge taken out (Adachi et al., ECS Transactions 11(4), 157, 2007).", "limits": "There is no silicon channel, gate metal or fixed charge, and the layer was put at the interface by hand. The potentials have no explicit long-range electrostatics. PET-MAD's energies favour large dipoles more than r²SCAN's do, so it probably exaggerates differences between layers. The slab's free faces can set its gap. The melt's height is fixed by an assumed volume for each oxide, which the added thickness mostly repeats.", "note": "This is one small glass. Its step scatters from glass to glass by 0.6 to 1.2 V, depending on the layer, so only the mean of many is a prediction. A state's shares are as the DFT code divides it among the atoms, and another division would give other shares.", "zero_of_the_shifts": "The blank only adds HfO₂ to HfO₂, which should shift nothing, yet its vacuum step lies 0.26 ± 0.05 V from that of the stack with no layer, for an unknown cause. So the zero of these shifts is unsure by about that much, and those from the blank were mostly more negative than the measured ones. This layer's mean shift is negative from the blank and positive from the stack with no layer, so the calculation doesn't show which way it moves a threshold.", "threshold_shift_of_all_cells_V": {"mean": -0.205, "standard_error": 0.066, "cells": 126, "mean_from_the_stack_with_no_layer": 0.056}, "r2SCAN": {"vacuum_step_hafnia_less_silica_eV": -1.409, "slab_gap_eV": 3.565, "highest_filled_state_shares": {"O": 0.96, "Si": 0.0, "Hf": 0.04, "Nb": 0.01, "Sc": 0.0}, "lowest_empty_state_shares": {"O": 0.3, "Si": 0.0, "Hf": 0.07, "Nb": 0.62, "Sc": 0.0}, "threshold_shift_V": -0.453, "largest_force_left_eV_per_angstrom": 0.069, "dopants": {"Nb": {"effective_coordination_number": 5.14, "oxygen_bond_angstrom": 1.955, "share_of_its_oxygens_on_Si": 0.18, "share_of_its_oxygens_on_Hf": 0.73}, "Sc": {"effective_coordination_number": 4.7, "oxygen_bond_angstrom": 2.038, "share_of_its_oxygens_on_Si": 0.44, "share_of_its_oxygens_on_Hf": 0.33}}, "Si_O_Si_bridges": 44, "oxygens_on_one_Si": 8, "O_O_bonds": 0}, "structure_from_the_learned_potentials": {"cell_angstrom": [10.5, 10.5, 29.0], "elements": "O O O O Si O Si O O O O O Si O O Si Si Si O Si Si O O O Si O Si O O Si O O O Si O O O O O Si Si O O Si O O O O O Si Si O O O O O O Si Si O Si O O O Si Si O O Si O O Si O Hf Hf O O O O O O O O O O O O Hf O O Hf Hf O O O Hf Hf O O Hf O Hf Hf O Hf Hf Hf Hf O O Hf O Hf O O O O O O O O O O Hf O O O O Hf Hf Hf Hf O O O O Hf O Hf O O Hf O O Nb O O O O Nb Nb O O O O O Nb O O O Sc O Nb O O Nb O O O Sc", "tags": "01001111001000010100011011110001001000001110110010001011111100011010110121211222221112211222122211121112112111222212111121112122211212222221211111111111111111111111111111", "positions_angstrom": [[7.958, 3.794, 7.433], [6.018, 8.286, 9.769], [5.118, 6.359, 5.133], [9.864, 5.05, 5.882], [2.983, 9.484, 9.432], [0.619, 3.174, 9.422], [4.523, 4.365, 9.95], [3.789, 9.176, 13.452], [9.252, 0.925, 7.585], [0.346, 1.408, 5.452], [3.902, 1.376, 12.436], [6.62, 9.999, 7.447], [1.799, 3.466, 8.396], [5.679, 4.941, 7.222], [5.818, 0.955, 5.274], [0.6, 6.553, 11.591], [1.825, 1.175, 6.129], [5.358, 8.9, 13.009], [1.164, 7.209, 6.34], [4.845, 2.131, 5.825], [5.746, 4.946, 5.589], [5.993, 3.813, 9.453], [6.402, 1.959, 11.596], [1.703, 10.051, 6.135], [0.853, 0.608, 11.035], [5.322, 7.486, 12.178], [8.583, 5.514, 11.393], [5.772, 7.757, 16.498], [5.318, 7.782, 7.463], [0.31, 5.913, 6.914], [3.46, 8.271, 5.788], [5.435, 3.106, 13.721], [8.858, 8.914, 8.614], [5.643, 9.071, 8.396], [3.465, 8.299, 10.442], [2.117, 8.838, 8.213], [7.311, 4.863, 5.124], [4.976, 3.59, 5.073], [1.847, 2.175, 7.417], [2.095, 8.552, 6.615], [9.396, 7.44, 9.236], [6.211, 9.063, 14.389], [7.626, 0.371, 9.901], [9.296, 1.217, 5.955], [1.13, 5.006, 11.279], [3.258, 3.827, 9.059], [4.357, 10.012, 8.714], [9.771, 6.56, 7.94], [8.32, 6.496, 10.101], [6.4, 3.652, 7.906], [5.002, 7.804, 5.863], [8.697, 2.614, 5.379], [9.654, 6.313, 12.328], [8.28, 0.032, 5.406], [10.194, 0.353, 9.937], [8.375, 0.338, 12.504], [4.594, 5.973, 10.082], [8.948, 0.04, 8.964], [7.149, 0.506, 11.483], [4.402, 3.761, 11.441], [6.719, 10.214, 5.81], [3.318, 1.574, 5.551], [5.481, 2.404, 7.335], [0.707, 10.184, 12.35], [0.316, 3.604, 10.932], [8.514, 4.124, 5.937], [2.218, 0.177, 10.22], [6.064, 8.851, 5.185], [5.0, 2.481, 12.217], [7.285, 5.192, 12.319], [1.253, 4.799, 7.646], [4.865, 7.472, 10.611], [6.18, 2.484, 22.103], [6.137, 7.683, 18.598], [7.645, 2.481, 23.496], [7.405, 9.21, 17.888], [4.706, 4.075, 20.281], [0.927, 5.984, 22.107], [0.928, 9.488, 22.103], [0.93, 2.487, 22.113], [8.903, 9.497, 21.906], [3.691, 7.738, 23.862], [4.897, 0.873, 20.29], [4.585, 6.306, 18.147], [7.441, 3.657, 19.949], [6.497, 4.229, 23.925], [3.654, 9.498, 21.907], [4.389, 2.502, 16.51], [1.963, 6.065, 18.048], [3.69, 4.236, 23.873], [5.067, 7.732, 22.397], [7.65, 5.981, 23.495], [5.65, 5.897, 14.669], [1.252, 7.736, 23.915], [8.906, 2.485, 21.914], [5.061, 0.734, 22.395], [0.644, 4.445, 18.325], [2.115, 4.428, 19.883], [0.973, 3.641, 16.479], [10.311, 0.737, 22.398], [7.64, 1.056, 19.441], [3.656, 9.52, 19.689], [8.543, 9.673, 19.624], [6.503, 7.732, 23.921], [0.91, 7.699, 18.724], [8.404, 2.203, 16.355], [7.65, 9.486, 23.492], [2.884, 2.57, 20.024], [0.883, 2.48, 19.114], [4.054, 2.525, 18.427], [2.4, 5.984, 23.492], [6.177, 9.483, 22.107], [2.398, 2.485, 23.501], [8.937, 4.236, 23.869], [6.375, 2.426, 17.271], [1.246, 0.734, 23.924], [2.209, 1.214, 17.211], [9.919, 6.149, 18.288], [10.126, 7.584, 20.298], [4.17, 4.402, 16.209], [8.937, 0.733, 23.87], [4.9, 7.767, 20.259], [9.953, 4.444, 20.212], [3.462, 5.948, 19.759], [6.494, 0.734, 23.921], [2.288, 0.597, 19.985], [3.688, 0.737, 23.869], [1.249, 4.238, 23.927], [10.315, 7.737, 22.394], [6.006, 2.44, 19.367], [4.254, 6.362, 16.15], [10.314, 4.233, 22.401], [9.154, 3.324, 17.858], [8.904, 5.987, 21.91], [8.942, 7.738, 23.863], [3.657, 5.982, 21.909], [2.398, 9.489, 23.491], [3.654, 2.489, 21.915], [5.062, 4.23, 22.4], [7.289, 5.951, 18.614], [6.178, 5.98, 22.11], [9.105, 2.544, 19.753], [2.405, 7.696, 20.059], [10.13, 9.364, 18.407], [1.154, 1.938, 15.775], [7.661, 0.358, 15.862], [1.727, 10.428, 14.75], [0.22, 7.442, 10.243], [2.661, 7.401, 15.345], [6.614, 4.549, 13.968], [1.755, 8.498, 14.092], [9.949, 1.792, 14.782], [7.66, 7.867, 20.076], [9.245, 4.049, 11.054], [2.878, 2.328, 14.999], [1.626, 7.314, 12.566], [0.914, 0.438, 18.506], [4.857, 0.536, 15.772], [2.083, 9.343, 18.225], [0.726, 2.178, 11.648], [9.808, 10.475, 13.746], [10.049, 0.643, 20.191], [6.205, 9.701, 16.259], [10.207, 1.124, 17.125], [7.821, 3.761, 15.115], [8.671, 6.097, 19.783], [4.929, 9.47, 18.165], [10.486, 8.591, 14.465], [5.973, 9.956, 11.935], [3.526, 0.575, 14.141]]}, "structure_after_r2SCAN": {"cell_angstrom": [10.5, 10.5, 29.0], "elements": "O O O O Si O Si O O O O O Si O O Si Si Si O Si Si O O O Si O Si O O Si O O O Si O O O O O Si Si O O Si O O O O O Si Si O O O O O O Si Si O Si O O O Si Si O O Si O O Si O Hf Hf O O O O O O O O O O O O Hf O O Hf Hf O O O Hf Hf O O Hf O Hf Hf O Hf Hf Hf Hf O O Hf O Hf O O O O O O O O O O Hf O O O O Hf Hf Hf Hf O O O O Hf O Hf O O Hf O O Nb O O O O Nb Nb O O O O O Nb O O O Sc O Nb O O Nb O O O Sc", "tags": "01001111001000010100011011110001001000001110110010001011111100011010110121211222221112211222122211121112112111222212111121112122211212222221211111111111111111111111111111", "positions_angstrom": [[7.958, 3.794, 7.433], [6.007, 8.293, 9.772], [5.118, 6.359, 5.133], [9.864, 5.05, 5.882], [2.977, 9.506, 9.41], [0.627, 3.128, 9.416], [4.524, 4.4, 9.958], [3.486, 9.427, 13.16], [9.252, 0.925, 7.585], [0.346, 1.408, 5.452], [3.925, 1.512, 12.478], [6.62, 9.999, 7.447], [1.799, 3.466, 8.396], [5.679, 4.941, 7.222], [5.818, 0.955, 5.274], [0.533, 6.486, 11.552], [1.825, 1.175, 6.129], [5.1, 9.153, 12.87], [1.164, 7.209, 6.34], [4.845, 2.131, 5.825], [5.746, 4.946, 5.589], [5.983, 3.829, 9.449], [6.448, 2.074, 11.689], [1.703, 10.051, 6.135], [0.844, 0.576, 10.973], [5.183, 7.651, 12.199], [8.52, 5.488, 11.289], [5.683, 8.052, 16.369], [5.318, 7.782, 7.463], [0.31, 5.913, 6.914], [3.46, 8.271, 5.788], [5.402, 3.272, 13.809], [8.858, 8.914, 8.614], [5.643, 9.071, 8.396], [3.419, 8.314, 10.413], [2.117, 8.838, 8.213], [7.311, 4.863, 5.124], [4.976, 3.59, 5.073], [1.847, 2.175, 7.417], [2.095, 8.552, 6.615], [9.378, 7.441, 9.217], [5.771, 9.45, 14.31], [7.606, 0.458, 9.864], [9.296, 1.217, 5.955], [1.076, 4.942, 11.277], [3.247, 3.843, 9.086], [4.357, 10.012, 8.714], [9.771, 6.56, 7.94], [8.28, 6.495, 10.025], [6.4, 3.652, 7.906], [5.002, 7.804, 5.863], [8.697, 2.614, 5.379], [9.583, 6.246, 12.268], [8.28, 0.032, 5.406], [10.183, 0.321, 9.9], [8.329, 0.32, 12.441], [4.589, 6.009, 10.085], [8.92, 0.046, 8.948], [7.106, 0.586, 11.443], [4.443, 3.862, 11.475], [6.719, 10.214, 5.81], [3.318, 1.574, 5.551], [5.481, 2.404, 7.335], [0.707, 10.078, 12.234], [0.254, 3.555, 10.911], [8.514, 4.124, 5.937], [2.227, 0.228, 10.167], [6.064, 8.851, 5.185], [5.036, 2.604, 12.29], [7.163, 5.246, 12.135], [1.253, 4.799, 7.646], [4.827, 7.513, 10.611], [5.818, 2.74, 21.913], [5.821, 7.943, 18.472], [7.283, 2.737, 23.305], [6.986, 9.6, 17.907], [4.458, 4.348, 20.08], [0.565, 6.24, 21.916], [0.565, 9.744, 21.912], [0.568, 2.743, 21.922], [8.541, 9.753, 21.715], [3.329, 7.994, 23.672], [4.51, 1.288, 20.059], [4.22, 6.636, 17.919], [7.237, 4.121, 19.779], [6.135, 4.485, 23.735], [3.292, 9.754, 21.716], [4.323, 2.934, 16.236], [1.587, 6.294, 17.936], [3.327, 4.492, 23.682], [4.705, 7.988, 22.206], [7.288, 6.237, 23.304], [5.716, 6.169, 14.585], [0.89, 7.993, 23.724], [8.543, 2.741, 21.723], [4.699, 0.99, 22.205], [0.352, 4.649, 18.163], [1.883, 4.579, 19.664], [0.718, 3.835, 16.344], [9.949, 0.993, 22.207], [7.305, 1.423, 19.353], [3.234, 9.69, 19.479], [8.169, 9.923, 19.532], [6.14, 7.988, 23.731], [0.491, 7.894, 18.582], [8.229, 2.467, 16.205], [7.288, 9.742, 23.301], [2.657, 2.702, 19.76], [0.561, 2.667, 18.964], [3.812, 2.884, 18.111], [2.037, 6.24, 23.301], [5.815, 9.739, 21.916], [2.036, 2.741, 23.31], [8.575, 4.492, 23.679], [6.216, 2.865, 17.098], [0.884, 0.99, 23.734], [1.85, 1.358, 17.118], [9.533, 6.325, 18.118], [9.762, 7.768, 20.137], [3.932, 4.791, 15.894], [8.574, 0.989, 23.68], [4.538, 8.013, 20.082], [9.702, 4.668, 20.058], [3.101, 6.188, 19.537], [6.132, 0.99, 23.73], [1.94, 0.779, 19.821], [3.326, 0.993, 23.678], [0.887, 4.494, 23.736], [9.952, 7.993, 22.203], [5.74, 2.861, 19.187], [4.172, 6.71, 15.912], [9.951, 4.49, 22.21], [8.894, 3.589, 17.725], [8.542, 6.243, 21.719], [8.58, 7.994, 23.672], [3.295, 6.238, 21.719], [2.036, 9.745, 23.3], [3.292, 2.745, 21.724], [4.7, 4.486, 22.21], [6.896, 6.198, 18.332], [5.816, 6.236, 21.92], [8.849, 2.798, 19.602], [2.038, 7.923, 19.886], [9.707, 9.576, 18.278], [0.953, 2.129, 15.649], [7.329, 0.66, 15.832], [1.416, 10.735, 14.582], [0.19, 7.407, 10.227], [2.593, 7.742, 15.151], [6.584, 4.779, 13.87], [1.602, 8.657, 13.826], [9.743, 1.98, 14.654], [7.328, 8.036, 19.911], [9.183, 4.016, 10.966], [2.683, 2.556, 14.913], [1.548, 7.265, 12.518], [0.522, 0.625, 18.361], [4.554, 0.857, 15.76], [1.666, 9.529, 18.053], [0.637, 2.117, 11.644], [9.815, 10.636, 13.67], [9.702, 0.873, 20.03], [5.882, 10.026, 16.219], [9.855, 1.334, 16.99], [7.856, 4.089, 14.968], [8.247, 6.195, 19.568], [4.511, 9.681, 17.956], [10.365, 8.728, 14.338], [5.854, 10.087, 11.774], [3.305, 0.762, 14.133]]}, "run_times": ["melt and quench of 2 cells with the learned potential PET-MAD, 64 runs (170 atoms): 2,147 to 6,907 s each on 4 vCPUs (AMD EPYC, Intel Xeon).", "r²SCAN relaxation, 126 runs (170 atoms): 148 to 974 s each on 16 vCPUs (AMD EPYC, Intel Xeon).", "HSE06 single point, 4 runs (170 atoms): 543 to 800 s each on 16 vCPUs (AMD EPYC, Intel Xeon)."]}